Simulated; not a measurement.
{"formula": "C10H7NS", "space_group": "P-1", "property": "refractive index and optical absorption", "method": {"name": "r²SCAN+rVV10 by independent particles, moved to HSE06's gap, without excitons, local fields, phonons or spin–orbit coupling", "program": "dft", "known_error": "In our tests on three crystals of molecules or rare-gas atoms the refractive index was 6 to 9% too high, partly because their relaxed cells are denser than the measured ones."}, "notes": ["Local fields, which are strong in a molecule or a molecular ion, would lower the index most along its bonds, and can halve the birefringence.", "The onsets rest on HSE06's gap, which is too narrow in such crystals, and leave out excitons, which lower a real edge and so take back much of that error, or reverse it. In our two tests, that gap lay 0.3 and 0.4 eV above the measured edge of absorption.", "Coordinates of k are in the reciprocal axes of the conventional cell.", "The remaining notes are on the crystal's structure and ground state.", "In a crystal of molecules, the gap in r²SCAN+rVV10 was typically 35 to 45% narrower than by G₀W₀ in our tests."], "structure": {"cell": {"a": 6.865, "b": 7.216, "c": 9.345, "alpha": 68.33, "beta": 71.74, "gamma": 85.12}, "sites": [["C", "2i", -0.0045, 0.176, 0.309], ["C", "2i", 0.0338, 0.7102, 0.0997], ["C", "2i", 0.0366, 0.2032, 0.1468], ["C", "2i", 0.1151, 0.7331, 0.9321], ["C", "2i", 0.1506, 0.6462, 0.2082], ["C", "2i", 0.1699, 0.2451, 0.854], ["C", "2i", 0.2009, 0.7883, 0.6071], ["C", "2i", 0.2984, 0.2539, 0.6911], ["C", "2i", 0.3122, 0.6992, 0.8451], ["C", "2i", 0.3536, 0.7276, 0.6835], ["H", "2i", 0.1147, 0.1329, 0.3673], ["H", "2i", 0.2347, 0.8028, 0.482], ["H", "2i", 0.2193, 0.3324, 0.6021], ["H", "2i", 0.3306, 0.1036, 0.6891], ["H", "2i", 0.4299, 0.6488, 0.9046], ["H", "2i", 0.4453, 0.3313, 0.6568], ["H", "2i", 0.5053, 0.6976, 0.6173], ["N", "2i", 0.2482, 0.5926, 0.2964], ["S", "2i", 0.2688, 0.1737, 0.0142]], "relaxed_in": "r²SCAN+rVV10", "starting_structure": "a measured one from the Crystallography Open Database"}, "values": {"refractive_index_at_long_wavelengths": 1.88, "electronic_permittivity": 3.52, "refractive_index_at_589_nm": 1.95, "refractive_index_at_589_nm_by_polarisation": {"at 19° from b": 1.56, "at 24° from c": 2.1, "at 18° from a": 2.14}, "birefringence_at_long_wavelengths": 0.507, "birefringence_at_589_nm": 0.586, "abbe_number": 16, "onset_of_direct_absorption_at_1_per_μm_eV": 4.13, "onset_above_band_gap_eV": 0.09, "onset_of_direct_absorption_at_10_per_μm_eV": 4.23, "direct_absorption_at_589_nm_per_μm": 0, "efficiency_of_an_ideal_solar_cell_0.5_μm_thick_by_direct_absorption_percent": 0.0}, "ground_state": {"method": "r²SCAN+rVV10", "program": "dft", "energy_above_hull_meV_per_atom": 214, "magnetic_order": "none"}, "notes_on_the_results": {"notes": ["Every transition is moved up by 0.71 eV, which makes the least direct gap 4.10 eV, as in HSE06. The band gap in HSE06 is 4.04 eV, and without phonons nothing is absorbed between the two.", "The transition across r²SCAN+rVV10's least direct gap, at the zone-boundary point k = (0, 0.5, 0), is forbidden or nearly so: its Kane energy 2|p|²/m is under 0.01 eV. The first transition at that point whose mean Kane energy is 1 eV or more lies 0.18 eV higher.", "Some polarisation reaches 1 per μm at 4.11 eV, and at 4.30 eV all of them do, a spread of 0.19 eV. The first polarisation lies at 32° from a and the last at 21° from b, 85° apart.", "Up to 11 eV, the mean ε₂, smoothed by 0.1 eV, has peaks of 6.5 at 4.4 eV, 5.1 at 5.8 eV, 3.0 at 6.7 eV and 2.2 at 8.3 eV."]}, "run_times": {"this_property": ["HSE06 single point with band energies (38 atoms, 12 k-points, bands at 5 k-points): 16 s on 16 vCPUs (AMD EPYC).", "r²SCAN+rVV10 single point with independent-particle optics (38 atoms, 48 k-points, 155 bands, k·p interpolation between the k-points): 72 s on 16 vCPUs (AMD EPYC).", "r²SCAN+rVV10 single point with independent-particle optics (38 atoms, 48 k-points, 1 k-point for the optics, 55 empty bands): 14 s on 16 vCPUs (AMD EPYC).", "Together these used 27 vCPU-minutes."]}}